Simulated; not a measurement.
{"formula": "Na4Ce3HoS8", "space_group": "R-3m", "property": "relaxed structure and formation energy", "method": {"name": "r²SCAN", "program": "our DFT code", "known_error": "On compounds of trivalent lanthanides with 4f in the core in our tests, it missed measured volumes by 1.5% and five formation enthalpies by 0.1 eV per atom on average. Its competing phases and elements may have used any of our builds. Put on one zero, their energies agreed within 0.13 meV per atom in nine of ten, but about one magnetic run in fifty ended in another state."}, "notes": ["A learned potential took the relaxation's first steps, and DFT finished it. No distortion of lower symmetry was looked for, except any that an order of spins or orbitals brings, so the crystal may be unstable against one.", "The hull is built from a list of measured and predicted phases of these elements, in the same method. Most of those were relaxed by a learned potential and then loosely by DFT, which in a few left the potential's cell as it was.", "A label such as Na1 counts that element's sites, in the structure's order.", "The formation energy is relative to bcc Na, fcc Ce, hcp Ho (taken without spin, though weak 5d moments would lower that metal by about 20 meV per atom in r²SCAN with 4f frozen) and orthorhombic S₈.", "Our list of phases has no other structure of this formula, so none was compared.", "Ho is calculated as trivalent, with its 4f electrons held in the core, so their moment and levels are left out. Its PAW file is pslibrary's, regenerated with an added f projector that was set by agreement with VASP.", "Holding 4f in the core leaves false steps in formation energy from one lanthanide to the next. The energy above the hull mostly cancels these steps. r²SCAN leaves the 4f electron of trivalent Ce at the Fermi level, which can make an insulator a metal. A partly filled 4f shell has several states in r²SCAN, and a calculation can end in one that is up to 0.1 eV per atom above the lowest. A frozen 4f shell overstates the lanthanides' contraction. In our r²SCAN tests against measured cells, insulators' volumes were typically 2% too large with Pr or Nd and 1 to 2% too small with Dy to Tm, against 0.5% too large with Y, La or Lu.", "Beside the open 4f shell of trivalent Ce, Eu or Yb, the gap in r²SCAN usually opens at the 4f levels, and was 4 to 8 times too narrow in our tests on five oxides.", "r²SCAN can choose the wrong magnetic order, or give one to a crystal that really has none.", "The moment on Ce is the spin alone, without the orbital moment, which opposes the spin and is usually larger."], "caution": "Some of these results are doubtful; see the notes after them.", "values": {"formation_energy_eV_per_atom": -2.101, "energy_above_hull_meV_per_atom": 7, "band_gap_eV": 0.73, "density_g_per_cm3": 3.99, "volume_Å3_per_atom": 24.27, "magnetic_order_without_the_4f_moments_of_Ho": "ferromagnetic", "kind_of_order_is_decided_in_this_method": false, "net_moment_without_the_4f_moments_of_Ho_μB_per_formula_unit": 3.0, "dimensions_of_bonding": 3, "is_polar": false, "nearest_neighbours_Å": {"Ho–S": 2.77, "Ce–S": 2.85, "Na–S": 2.94}, "neighbours": {"Na1": "6 S at 3.03 Å [NaS₆ octahedron]", "Na2": "6 S (4 at 2.94 and 2 at 2.95 Å) [NaS₆ octahedron, angles 85 to 95°]", "Ce": "6 S (2 at 2.85 and 4 at 2.86 Å) [CeS₆ octahedron, angles 84 to 96°]", "Ho": "6 S at 2.77 Å [HoS₆ octahedron]", "S1": "3 Ce at 2.85 Å and 3 Na at 2.95 Å", "S2": "1 Ho at 2.77 Å, 2 Ce at 2.86 Å and 3 Na (2 at 2.94 and 1 at 3.03 Å)"}, "lowest_mixture_of_other_formulas": [{"formula": "NaCeS2", "space_group": "R-3m", "share_of_atoms": 0.75, "formation_energy_eV_per_atom": -2.094, "structure_is_from": "the Materials Project"}, {"formula": "NaHoS2", "space_group": "R-3m", "share_of_atoms": 0.25, "formation_energy_eV_per_atom": -2.152, "structure_is_from": "the Materials Project"}], "energy_above_that_mixture_meV_per_atom": 7}, "structure": {"cell": {"a": 8.23, "c": 19.856}, "sites": [["Na", "3a", 0, 0, 0], ["Na", "9e", 0.5, 0, 0], ["Ce", "9d", 0.5, 0, 0.5], ["Ho", "3b", 0, 0, 0.5], ["S", "6c", 0, 0, 0.2456], ["S", "18h", 0.1615, 0.8385, 0.5772]], "relaxed_in": "r²SCAN", "before_relaxation": {"source": "a calculated one from the Alexandria database", "space_group": "R-3m", "cell": {"a": 8.194, "c": 19.994}, "sites": [["Na", "3a", 0, 0, 0], ["Na", "9e", 0.5, 0, 0], ["Ce", "9d", 0.5, 0, 0.5], ["Ho", "3b", 0, 0, 0.5], ["S", "6c", 0, 0, 0.2446], ["S", "18h", 0.1626, 0.8374, 0.5766]]}}, "notes_on_the_results": {"notes": ["Through its 6 S, Na1 shares edges with 6 Na and 6 Ce, and corners with 6 Ho. Through its 6 S, Na2 shares edges with 6 Na, 4 Ce and 2 Ho, and corners with 6 Ce. Through its 6 S, Ce shares edges with 6 Na, 4 Ce and 2 Ho, and corners with 6 Na. Through its 6 S, Ho shares edges with 6 Na and 6 Ce, and corners with 6 Na.", "The magnetic order is undecided, since the lowest states are too close to rank with confidence.", "Whether the band gap is direct is left open, since the calculated cell is nearly 4 copies of a smaller one, whose bands it folds together."]}, "run_times": {"relaxation_and_ground_state": ["The learned potential PET-OMat, first guess at the structure, which DFT may not use (16 atoms): 8 s on 4 vCPUs (AMD EPYC).", "Our DFT code, r²SCAN single point, 2 runs (16 atoms, 3×3×3 k-mesh, spin-polarised): 21 s (light settings) and 81 s on 4 vCPUs (AMD EPYC).", "Our DFT code, r²SCAN single point, 2 runs (32 atoms, 64 k-points, spin-polarised): 61 s to 2.0 min each on 16 vCPUs (AMD EPYC).", "Our DFT code, r²SCAN relaxation (16 atoms, 4×4×4 k-mesh, spin-polarised, 6 steps): 11 s on 16 vCPUs (AMD EPYC).", "Our DFT code, r²SCAN single point, 7 runs (spin-polarised): from 8 s (32 atoms, 25 k-points, light settings) to 19 s (32 atoms, 32 k-points, light settings) on 16 vCPUs (AMD EPYC), summing to 99 s.", "Our DFT code, r²SCAN single point, 4 runs (16 atoms, light settings): from 4 s (3×3×3 k-mesh) to 13 s (4×4×4 k-mesh, spin-polarised) on 4 vCPUs (AMD EPYC), summing to 38 s.", "Our DFT code, r²SCAN single point with band energies, 2 runs (16 atoms, 128 k-points, spin-polarised): 9 s (bands at 18 k-points) and 14 s (bands at 61 k-points) on 16 vCPUs (AMD EPYC).", "Together these used 93 vCPU-minutes."]}}